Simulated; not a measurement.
{"fragment": "HF", "formula": "HF", "face": "RuAl(110)", "about": "Part of a network of reactions for the thermal atomic layer deposition of RuAl on itself. The slab was cut from the crystal at rev-vdW-DF2's lattice (a = 2.993 Å), and is 6.3 Å thick, with its lowest 50% of atoms held and Al and Ru outermost. In rev-vdW-DF2 its surface energy is 42% above that of the lowest face that was tried, (100), at chemical potentials midway between those of the film's equilibria with its two neighbouring solids. In rev-vdW-DF2's tests of this slab with Cl, CO and an adatom, a finer k-mesh than the energies' moved an energy of adsorption by up to 0.007 eV (0.4%), a wider cell (where the site was the same) by 0.01 eV (0.6%), and more held layers by 0.05 eV (2.7%), where the percentages are of those energies' mean size. The clean slab has no moment in rev-vdW-DF2, but r²SCAN+rVV10 has a magnetic state that is 1 meV an atom lower, which isn't used.", "method": "Plane-wave PAW DFT. rev-vdW-DF2 made the structures and vibrations, from starts that learned potentials proposed, and r²SCAN+rVV10, optB88-vdW and RPBE are single points on those structures. optB88-vdW is close kin to rev-vdW-DF2, so their agreement shows little, and RPBE has no dispersion, so it binds large fragments too weakly. A star marks what is adsorbed. Each fragment is alone in its cell on a clean face, where a film that grows is crowded and rough. Energies are electronic, with no zero-point energy unless they say so. The slab is Al32Ru32, with its lowest 32 atoms held, in a cell of 1.01 nm² by 22.5 Å, with a dipole correction. Its k-mesh is 2×2 shifted for structures and 3×3 for energies, which are extrapolated from a Gaussian smearing of 0.2 eV. Each energy had a search for lower electronic states. rev-vdW-DF2's also tested for a magnet, and the other methods have spin only where it found one. Free molecules and solids were relaxed in rev-vdW-DF2 too, in cells and meshes of their own, and each method has one cutoff for them and the slab. Atoms count as bonded within 1.22 times the sum of their covalent radii plus 0.1 Å, and hollows of different stacking aren't told apart. Wavenumbers are with the slab held still, so by the reduced mass the stretch of a bond to one of its atoms is too low, by up to about half where that atom is much the lighter.", "search": "The learned potential PET-MAD relaxed 32 starts, which were made by docking it at random sites. It then tried 16 changes to the lowest. Another learned potential relaxed 48 more starts. DFT relaxed 5 of the proposed structures.", "known_errors": ["Against 9 binding energies of H, O and small molecules on Ru, Rh and Ir, derived from measurements, the mean absolute error was 0.33 eV (29% of the mean size) in rev-vdW-DF2, 0.49 (43%) in r²SCAN+rVV10, 0.33 (29%) in optB88-vdW and 0.29 (25%) in RPBE. In rev-vdW-DF2, all of them were too strong. RPBE's error is mostly that of NH₃ and two alkanes, which it binds too weakly or not at all. In rev-vdW-DF2, 7 differences between them of over 0.2 eV (0.61 on average) were 25% off, and 100% had the right sign. So rev-vdW-DF2 missed our pass mark (0.2 eV and 25%, with differences under 50% off and 85% right in sign). Trends between faces are barely tested. No measured case had a halogen, a precursor or a large ligand, or was on Mo or a compound.", "A random 75 early fragments were searched again, about three times as hard and from another seed. In rev-vdW-DF2 that found a state over 0.1 eV lower (3% of a mean formation energy) in 6 of them, by at most 0.8 eV. The larger ones among them had had about 50 to 65 starts on PET-MAD, where later ones have 112."], "first_starts_that_became_something_else_on_PET-MAD": {"F* + H*": 4}, "adsorption_energy_eV": {"reaction": "HF(g) → HF*", "rev-vdW-DF2": -0.26, "r²SCAN+rVV10": -0.34, "optB88-vdW": -0.28, "RPBE": -0.05, "range": "0.29 eV, 125% of their mean size (0.08 eV without RPBE)", "signs": "agree"}, "desorption": {"about": "Whole, by detailed balance with an ideal gas, assuming that every collision sticks with no barrier, on 15 sites a nm². It may react sooner. The adsorbate's atoms vibrate harmonically on a rigid slab, with imaginary modes and those under 50 cm⁻¹ raised to that, which understates the entropy of what is loosely bound.", "°C": [200, 300, 400], "rev-vdW-DF2_zero_point_change_on_adsorbing_eV": 0.02, "free_energy_of_adsorption_at_10_Pa_eV": {"rev-vdW-DF2": [0.66, 0.85, 1.04], "r²SCAN+rVV10": [0.59, 0.78, 0.96], "optB88-vdW": [0.65, 0.84, 1.03], "RPBE": [0.87, 1.06, 1.25]}, "log10_rate_constant_per_s": {"rev-vdW-DF2": [11.3, 11.7, 11.9], "r²SCAN+rVV10": [10.5, 11.0, 11.4], "optB88-vdW": [11.2, 11.6, 11.9], "RPBE": [13.6, 13.5, 13.5], "range": [3.1, 2.5, 2.1], "range_without_RPBE": [0.8, 0.7, 0.5]}}, "in_rev-vdW-DF2": {"bonded": "no bond to the slab", "bonds_to_the_slab_Å": "none, and the nearest contact is 2.43 Å", "own_bonds_Å": {"F1–H2": 0.96}, "bader_charge_e": -0.1, "bader_charges_e": {"F1": -0.73, "H2": 0.62}, "work_function_eV": {"clean": 4.91, "with_it": 5.22}, "largest_move_of_a_slab_atom_Å": 0.04, "wavenumbers_cm-1": "47 53 97 326 460 3270", "structure_Å": "F1 0.00 0.00 2.66; H2 -0.42 -0.60 2.03"}, "run_times": ["a search for a fragment's poses with the learned potential PET-MAD (66 atoms): 76 s on 16 vCPUs (Intel Xeon).", "relaxations with a learned potential, and not DFT (66 atoms): 7 s on one shared H100.", "rev-vdW-DF2 relaxation of a slab, 6 runs (64 to 66 atoms): 22 to 197 s each on 16 vCPUs (AMD EPYC, Intel Xeon).", "rev-vdW-DF2 single point on a slab, with a search for lower electronic states, 3 runs (64 to 66 atoms): 40 to 566 s each on 16 vCPUs (Intel Xeon).", "r²SCAN+rVV10 single point on a slab, with a search for lower electronic states, 2 runs (64 to 66 atoms): 60 to 137 s each on 16 vCPUs (AMD EPYC, Intel Xeon).", "optB88-vdW single point on a slab, with a search for lower electronic states, 2 runs (64 to 66 atoms): 30 to 61 s each on 16 vCPUs (AMD EPYC, Intel Xeon).", "RPBE single point on a slab, with a search for lower electronic states, 2 runs (64 to 66 atoms): 22 to 37 s each on 16 vCPUs (Intel Xeon).", "rev-vdW-DF2 force constants of an adsorbate by finite differences in the DFT code (66 atoms): 158 s on 16 vCPUs (AMD EPYC)."]}